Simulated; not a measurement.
{"formula": "CaCu2S2", "space_group": "P-3m1", "property": "large polarons", "method": {"name": "r²SCAN, by Fröhlich's model and Feynman's solution of it, from the band masses, the Born charges and the vibrations at Γ", "program": "dft", "known_error": "In our tests on six simple semiconductors and halides, the electrons' coupling lay within 20% of the value that follows from measurements in five (listed by Devreese, arXiv:cond-mat/0004497) and was half of it in CuCl (whose measured phonon we took from memory), and holes, edges of d or f bands and compounds of Pb, Bi or Po weren't tested."}, "notes": ["Masses are in electron masses, at the polar phonons' energy from each band edge, and α is the Fröhlich coupling. The model leaves out short-range forces, which can trap a carrier whatever its α.", "The remaining notes are on the crystal's structure and ground state.", "r²SCAN puts Cu's and Ag's filled d levels too high, so such a compound's gap is typically 0.6 to 1.1 eV too narrow, and can close."], "caution": "The crystal's structure or ground state is in some doubt; see the notes after the results.", "values": {"electron_frohlich_coupling": 0.503, "electron_polaron_binding_meV": 19, "electron_polaron_mass_m_e": 0.24, "hole_frohlich_coupling": 0.888, "hole_polaron_binding_meV": 33, "hole_polaron_mass_m_e": 0.85, "mean_longitudinal_polar_phonon_meV": 37}, "structure": {"cell": {"a": 3.894, "c": 6.506}, "sites": [["Ca", "1a", 0, 0, 0], ["Cu", "2d", "1/3", "2/3", 0.3744], ["S", "2d", "1/3", "2/3", 0.7412]], "relaxed_in": "r²SCAN", "starting_structure": "a measured one from the Crystallography Open Database"}, "ground_state": {"method": "r²SCAN", "program": "dft", "energy_above_hull_meV_per_atom": 17, "magnetic_order": "none"}, "notes_on_the_results": {"notes": ["ε∞ is 7.41 and ε₀ is 12.5, and 1/ε∞ − 1/ε₀, as a mean over directions, is 0.0551. The longitudinal polar modes that screen most lie at about 38 meV.", "Electrons, at Γ: the conductivity mass is 0.22, and α uses ⟨√m⟩² = 0.22. Summed over the polar modes, α is 0.50, and with a mean phonon of 37 meV the length √(ħ/2mω) is 21.6 Å. The polaron is bound by 18.6 meV, and its mass is 0.24.", "Holes, at Γ: the conductivity mass is 0.72, and α uses ⟨√m⟩² = 0.70, over 2 bands. Summed over the polar modes, α is 0.89, and with a mean phonon of 37 meV the length √(ħ/2mω) is 12.2 Å. The polaron is bound by 33.1 meV, and its mass is 0.85. By direction and band, the masses run from about 0.21 to 1.9 or more, so one mass stands for them only roughly.", "The remaining notes are on the crystal's structure and ground state.", "Only estimates put some other structures of this formula higher, so one may still be lower. They rest partly on a stored DFT result in the DFT code's r²SCAN+rVV10, shifted by a fit to the scale of the DFT code's r²SCAN, and partly on a structure that a learned potential relaxed, and DFT didn't."]}, "run_times": {"this_property": ["r²SCAN DFPT Γ-point phonons, permittivity and Born charges with their ground state (5 atoms, 196 k-points, 196-point k-mesh for the density and further k-points of its own for the field's response): 46 s on 4 vCPUs (AMD EPYC).", "r²SCAN single point with band energies (5 atoms, 144 k-points, bands at 56 k-points): 5 s on 4 vCPUs (AMD EPYC).", "Together these used 3.4 vCPU-minutes."]}}